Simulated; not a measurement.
{"formula": "C8H8O4W", "space_group": "Aea2", "property": "band gap under pressure", "method": {"name": "r²SCAN+rVV10, from cells of slightly less and more volume with the shape and atoms relaxed, at 0 K", "program": "dft", "known_error": "In our tests of r²SCAN on nine mostly stiff crystals without moments, the gap's dE/d ln V was on average 1.0 eV from the measured one and its dE/dP 7 meV per GPa, though a soft crystal's error per GPa can be many times that."}, "notes": ["Its molecules, chains or layers are only weakly bound to one another, so the modulus, and any slope per GPa, is rough.", "The slopes leave out spin–orbit coupling, which can change them.", "The remaining notes are on the crystal's structure and ground state.", "In a crystal of molecules, the gap in r²SCAN+rVV10 was typically 35 to 45% narrower than by G₀W₀ in our tests."], "structure": {"cell": {"a": 12.229, "b": 6.192, "c": 12.34}, "sites": [["W", "4a", 0, 0, -0.0008], ["H", "8b", 0.0812, 0.0643, 0.4811], ["H", "8b", 0.1457, 0.227, 0.376], ["H", "8b", 0.1689, 0.2862, 0.6226], ["H", "8b", 0.2335, 0.4514, 0.5181], ["C", "8b", 0.0643, 0.1957, 0.1157], ["C", "8b", 0.0806, 0.1686, 0.8818], ["C", "8b", 0.117, 0.218, 0.4588], ["C", "8b", 0.1672, 0.3442, 0.5399], ["O", "8b", 0.1001, 0.3083, 0.1806], ["O", "8b", 0.1257, 0.2647, 0.816]], "relaxed_in": "r²SCAN+rVV10", "starting_structure": "a measured one from the Crystallography Open Database"}, "values": {"gap_slope_with_pressure_meV_per_GPa": -151, "gap_slope_with_log_volume_eV": 1.51, "least_direct_gap_slope_with_log_volume_eV": 1.43, "hydrostatic_bulk_modulus_GPa": 9.9}, "ground_state": {"method": "r²SCAN+rVV10", "program": "dft", "energy_above_hull_meV_per_atom": 374, "band_gap_eV": 3.4, "band_gap_with_spin_orbit_eV": 3.32, "magnetic_order": "none"}, "notes_on_the_results": {"notes": ["With 2% less and more volume (steps of 0.02 in ln V), and the shape and atoms relaxed, the pressure changes by +0.22 and −0.18 GPa, which is a bulk modulus of 9.9 GPa. Each 1% of volume changes a by 0.39%, b by 0.32% and c by 0.29%.", "The r²SCAN+rVV10 gap changes by −31 meV when squeezed and by +30 meV when stretched, so dE/d ln V is 1.51 eV and dE/dP is −151.5 meV per GPa.", "The least direct gap changes by −29 meV when squeezed and by +28 meV when stretched, so its dE/d ln V is 1.43 eV and its dE/dP is −143.9 meV per GPa.", "The remaining notes are on the crystal's structure and ground state.", "Its volume ends 6% smaller than in the measured structure from which it began. The calculation leaves out thermal and zero-point expansion."]}, "run_times": {"this_property": ["r²SCAN+rVV10 relaxation in a fixed cell, 6 runs (42 atoms, 108 k-points): from 25 s (1 step) to 1.9 min (6 steps) on 16 vCPUs (Intel Xeon), summing to 6.5 min.", "r²SCAN+rVV10 single point with band energies, 3 runs (42 atoms, 24 k-points, bands at 23 k-points): 11 to 14 s each on 16 vCPUs (Intel Xeon), summing to 39 s.", "Together these used 1.9 vCPU-hours."]}}